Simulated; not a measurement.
{"formula": "LaAlV2O8", "space_group": "P-3m1", "property": "dielectric response", "method": {"name": "r²SCAN perturbation theory, at 0 K", "program": "dft"}, "notes": ["The indices and the reflectance, at normal incidence, hold well below the gap and above the vibrations, and the polarisability is by Clausius and Mossotti's relation. A single permittivity is a mean over directions, and the single index and the reflectance follow from the mean electronic permittivity. The principal indices are listed lowest first, and the birefringence is their spread.", "Tensors have x along a and y in the plane of a and b, and a Born tensor is that of the atom at its site's listed position, with a row for each direction of the field. An element's sites are numbered in the structure's order.", "The listed frequencies are harmonic, at Γ and transverse, with each degenerate set given once, and a negative one is imaginary. Stability away from Γ wasn't calculated.", "The remaining notes are on the crystal's structure and ground state.", "In our tests on thirteen oxides of pentavalent V, the gap in r²SCAN was from 13% narrower than the measured one to 30% wider, and more often wider."], "caution": "Some of these results are doubtful; see the notes after them.", "structure": {"cell": {"a": 5.386, "c": 6.493}, "sites": [["La", "1a", 0, 0, 0], ["Al", "1b", 0, 0, 0.5], ["V", "2d", "1/3", "2/3", 0.2443], ["O", "2d", "1/3", "2/3", 0.9888], ["O", "6i", 0.1566, 0.8434, 0.3179]], "relaxed_in": "r²SCAN", "starting_structure": "a calculated one from the Alexandria database"}, "values": {"static_permittivity": null, "electronic_permittivity": 3.72, "ionic_permittivity": null, "refractive_index": 1.93, "principal_refractive_indices": [1.833, 1.973, 1.973], "birefringence": 0.14, "reflectance_below_the_gap": 0.1, "electronic_polarisability_Å3_per_formula_unit": 18.5, "static_permittivity_tensor": null, "electronic_permittivity_tensor": [[3.89, 0, 0], [0, 3.89, 0], [0, 0, 3.36]], "born_charges_e": [{"site": "La", "mean": 4.15, "tensor": [[4.36, 0, 0], [0, 4.36, 0], [0, 0, 3.72]]}, {"site": "Al", "mean": 4.43, "tensor": [[4.31, 0, 0], [0, 4.31, 0], [0, 0, 4.68]]}, {"site": "V", "mean": 3.59, "tensor": [[4.0, 0, 0], [0, 4.0, 0], [0, 0, 2.79]]}, {"site": "O1", "mean": -1.37, "tensor": [[-1.05, 0, 0], [0, -1.05, 0], [0, 0, -2.02]]}, {"site": "O2", "mean": -2.17, "tensor": [[-3.14, 1.24, 0.35], [1.24, -1.71, -0.2], [0.44, -0.25, -1.65]]}], "infrared_active_frequencies_cm-1": [-63, 186, 190, 331, 366, 367, 466, 514, 843, 896, 959], "permittivity_that_each_adds": null, "other_optical_frequencies_cm-1": [68, 145, 165, 184, 229, 395, 423, 466, 800, 924, 979], "highest_polar_longitudinal_frequency_cm-1": 987}, "ground_state": {"method": "r²SCAN", "program": "dft", "energy_above_hull_meV_per_atom": 39, "magnetic_order": "none"}, "notes_on_the_results": {"notes": ["The static permittivity is too unsure to count as a result. A vibration at Γ is imaginary, at 63i cm⁻¹, so in r²SCAN the crystal would distort, unless zero-point motion or heat holds it. The ions' response holds only at a minimum. Moving the atoms along the vibration at 63i cm⁻¹ would lower the space group to Cm or C2, or further, depending on how its components are combined. From the electrons and the real vibrations alone, the static permittivity would be 9.87 in the plane of a and b and 7.76 along c, with a mean of 9.17. That leaves out a polar vibration that came out imaginary or at zero, so a real crystal's value may be far higher for a field along that vibration's dipole.", "The lowest optical vibration's kinetic energy is 47% La and 43% O, and the highest one's 94% O.", "By site, the lowest vibration's kinetic energy is 47% La and 37% O1.", "The structure's symmetry forbids piezoelectricity."], "on_the_method": {"known_error": "In our tests against measurements, in r²SCAN, electronic permittivities under 5, in transition metals' compounds, were typically 10% off (4 crystals)."}}, "run_times": {"this_property": ["r²SCAN DFPT Γ-point phonons, permittivity and Born charges with their ground state (12 atoms, 72 k-points, further k-points of its own for the field's response): 31 s on 16 vCPUs (Intel Xeon)."]}}